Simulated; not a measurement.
{"formula": "SrB2S4", "space_group": "Cc", "property": "band gap", "method": {"name": "HSE06, without phonons or spin–orbit coupling, but for the values that name the coupling", "program": "dft", "known_error": "In our tests on 150 semiconductors to which it gave 1 to 4 eV, HSE06 missed the measured gap by 0.3 eV on average, and was up to about 1 eV too narrow in ionic ones."}, "notes": ["HSE06's band edges were sought on its k-mesh, at points where the ground state's bands lie at or near their edges, and where its own levels pointed to a narrower gap. So a place that symmetry doesn't fix is usually taken from those bands, and is only rough.", "Coordinates of k are in the reciprocal axes of the conventional cell."], "values": {"band_gap_eV": 3.66, "gap_type": "indirect", "valence_top_at": "zone-boundary point k = (0, 1, 0)", "conduction_bottom_at": "near k = (0.45, 0, −0.47)", "least_direct_gap_eV": 3.87, "least_direct_gap_at": "near k = (0.46, 0, −0.53)", "band_gap_with_spin_orbit_eV": 3.66}, "structure": {"cell": {"a": 6.527, "b": 15.274, "c": 6.018, "beta": 109.6}, "sites": [["Sr", "4a", 0, 0.157, 0], ["B", "4a", 0.0759, 0.4813, 0.8921], ["B", "4a", 0.3023, 0.1357, 0.5715], ["S", "4a", 0.0993, 0.2189, 0.5142], ["S", "4a", 0.2606, 0.4921, 0.7073], ["S", "4a", 0.3189, 0.0555, 0.7965], ["S", "4a", 0.4671, 0.1373, 0.381]], "relaxed_in": "r²SCAN", "starting_structure": "a guess, made by putting other elements into another crystal's structure, and relaxing or resizing it with learned potentials"}, "ground_state": {"method": "r²SCAN", "program": "dft", "energy_above_hull_meV_per_atom": 9, "band_gap_eV": 3.02, "magnetic_order": "none"}, "notes_on_the_results": {"notes": ["Spin–orbit coupling doesn't change the gap in r²SCAN on this structure, and so is taken not to change HSE06's.", "The remaining notes are on the crystal's structure and ground state.", "The crystal lies 9 meV per atom above another structure of this formula, a measured one (COD 4027828) in space group P2_1/c."]}, "run_times": {"this_property": ["HSE06 single point with band energies (14 atoms, 20 k-points, bands at 5 k-points): 15 s on 16 vCPUs (AMD EPYC).", "r²SCAN+SOC single point with band energies (14 atoms, 40 k-points, with a search for the band edges over many further k-points): 36 s on 16 vCPUs (AMD EPYC).", "Together these used 14 vCPU-minutes.", "Of these, the runs added for a study of the band edges with spin–orbit coupling (methods run: r²SCAN+SOC) used 9.6 vCPU-minutes.", "A calculation may also rest on runs that weren't added for it."]}}